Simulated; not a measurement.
{"subject": "Segregation of Ti in place of Al to the Σ3 (111)[1-10] symmetric tilt boundary of NiAl (CsCl type)", "series": ["Guests in place of Al at the Σ3 (111)[1-10] symmetric tilt boundary of NiAl (CsCl type), in which the guest changes", "Ti in place of Al at the grain boundaries of NiAl (CsCl type), in which the boundary changes"], "method": "Plane-wave PAW r²SCAN, at a cutoff of 480 eV, with no spin–orbit coupling, zero-point energy or entropy. The periodic cell has 128 sites and one guest for every 0.57 nm² of the boundary, 8.1 Å from its images. Its size is fixed, and its second boundary, whose atoms are held, is 13.6 Å away. The learned potential PET-MAD proposed forms at the boundary from 30 starts. r²SCAN relaxed 3 of those forms, mostly the likeliest to be lowest. The perfect crystal, in a cell of 128 sites, was searched likewise. Throughout, the perfect crystal included, the guest replaces one Al atom. It may prefer another sort of site, which isn't compared here. A guest beside a vacancy wasn't tried, and a large one may lie lower there. Relaxations ran to 0.015 eV/Å, looser than the program's default, on 6 k-points with a Gaussian smearing of 0.25 eV. Each energy is a single point on 35 k-points, at a smearing of 0.15 eV, with a search for lower electronic states, extrapolated to no smearing. In those the program solves a few k-points and interpolates to the rest, which isn't its default, and the search's trials take a coarser mesh. The other cells' meshes are about as dense. The other methods are such single points on r²SCAN's lowest structures, scaled to their own volume of NiAl: PBEsol (360 eV, lengths × 0.9993) and RPBE (360 eV, lengths × 1.0186). Neighbours are an element's atoms up to 1.25 times as far as its nearest. A segregation energy is a form's energy less that of the guest's lowest form in the perfect crystal, so a negative one means that the boundary binds it. Whether the guest would dissolve or precipitate isn't tested.", "known_errors": "In our tests on 6 cases in conducting compounds, twice the area moved the lowest segregation energy by 0.03 eV on average (3% of the mean size, and at most 0.05 eV), and the change in the work of separation by 0.02 eV on average (2% of the mean size, and at most 0.03 eV). Harder searches on other potentials found a form over 0.05 eV lower, in the bulk or at the boundary, in 1 of 20 random cases, and on the faces in 1 of 20. The wider cells were of NiAl, RuAl and TiN, the searches were in those, ZrN and TaN, and neither had a silicide or an antisite.", "lab_check": "Too few measurements could be compared to pass or fail our segregation energies in conducting compounds. Against the only one, a loosely measured free energy in NiAl, r²SCAN bound the guest too strongly, by 438% of the measured size.", "clean_boundary": {"method": "r²SCAN", "crystal": "CsCl type", "sigma": 3, "disorientation_deg": 60.0, "energy_J_m2": 0.834, "excess_volume_A": 0.34, "work_of_separation_J_m2": 3.69, "roomiest_hole_radius_A": 1.94, "roomiest_hole_radius_in_the_bulk_A": 1.6, "repeat_in_coincidence_cells": 1, "found_by": "A search of 665 trials on interatomic potentials, ranked by the learned PET-MAD, varied the grains' slide, the boundary's number of atoms and its repeat, at the crystal's composition. r²SCAN relaxed the lowest candidates, and this is the lowest of those that ended soundly, or the simplest that ties with it."}, "in_the_perfect_crystal": [{"form": "in place of Al", "r²SCAN": {"site_without_the_guest": {"neighbours": "8 Ni at a mean 2.48 Å and 6 Al at a mean 2.86 Å", "Voronoi_volume_A3": 11.7}, "guest_to_neighbours_A": {"Ni": [2.49, 2.49, 2.49, 2.49, 2.49, 2.49, 2.49, 2.49], "Al": [2.88, 2.88, 2.88, 2.88, 2.88, 2.88]}, "guest_Voronoi_volume_A3": 11.9, "largest_move_of_the_host_A": 0.02, "guest_Bader_charge_e": 1.41}}], "at_the_boundary": [{"form": "in place of Al, 1.8 Å from the plane", "such_places_per_nm2": 14.08, "r²SCAN": {"site_without_the_guest": {"neighbours": "7 Ni at a mean 2.46 Å and 7 Al at a mean 3.01 Å", "Voronoi_volume_A3": 12.8}, "guest_to_neighbours_A": {"Ni": [2.4, 2.41, 2.41, 2.53, 2.53, 2.53, 2.62], "Al": [2.91, 2.91, 2.91, 3.01, 3.01, 3.01, 3.35]}, "guest_Voronoi_volume_A3": 13.1, "largest_move_of_the_host_A": 0.07, "guest_Bader_charge_e": 1.39, "segregation_energy_eV": -0.36}}, {"form": "in place of Al, on the plane (the roomiest site)", "such_places_per_nm2": 7.04, "r²SCAN": {"site_without_the_guest": {"neighbours": "8 Ni at a mean 2.61 Å and 6 Al at a mean 2.93 Å", "Voronoi_volume_A3": 14.0}, "guest_to_neighbours_A": {"Ni": [2.6, 2.6, 2.61, 2.61, 2.61, 2.61, 2.61, 2.61], "Al": [2.95, 2.95, 2.95, 2.95, 2.95, 2.95]}, "guest_Voronoi_volume_A3": 14.1, "largest_move_of_the_host_A": 0.03, "guest_Bader_charge_e": 1.46, "segregation_energy_eV": -0.31}}, {"form": "in place of Al, 3.5 Å from the plane (the tightest site)", "such_places_per_nm2": 14.08, "r²SCAN": {"site_without_the_guest": {"neighbours": "8 Ni at a mean 2.47 Å and 6 Al at a mean 2.88 Å", "Voronoi_volume_A3": 11.6}, "guest_to_neighbours_A": {"Ni": [2.32, 2.48, 2.48, 2.48, 2.49, 2.51, 2.52, 2.52], "Al": [2.88, 2.88, 2.88, 2.92, 2.92, 2.92]}, "guest_Voronoi_volume_A3": 11.8, "largest_move_of_the_host_A": 0.04, "guest_Bader_charge_e": 1.39, "segregation_energy_eV": 0.1}}], "lowest_form": {"segregation_energy_eV": {"r²SCAN": -0.36, "PBEsol": -0.3, "RPBE": -0.29}, "agreement": "The methods agree on the sign. In r²SCAN, PBEsol and RPBE the boundary binds the guest. They span 0.07 eV, or 19% of the largest."}, "cohesion": {"method": "The cell is parted at the weakest cut that was found for the clean boundary (others may be as weak) by 13 Å of vacuum, with a dipole correction, and relaxed. The change in the work of separation is the guest's energy on the faces less that in its lowest form at the boundary (Rice and Wang's measure), so a positive one strengthens it and a negative one embrittles it. This is ideal brittle parting, with no plasticity, and it matters only as far as the guest gathers there. r²SCAN relaxed 3 of the potential's forms on the faces.", "lab_check": "Too few measurements could be compared to pass or fail our changes to cohesion in conducting compounds. r²SCAN had the right sign for 0 of 2 guests that mechanical tests find to strengthen NiAl's boundaries, or for 2 of 2 with the guest left where the cut finds it. No other compound was checked.", "doubts": ["Some of these results are doubtful; see the notes after them."], "with_the_guest_in_its_lowest_form_on_or_just_under_either_face": {"form": "in place of Al, 1.4 Å beneath the outermost plane of a face that ends in Al", "r²SCAN": {"site_without_the_guest": {"neighbours": "7 Ni at a mean 2.48 Å and 6 Al at a mean 2.86 Å", "Voronoi_volume_A3": 13.1}, "guest_to_neighbours_A": {"Ni": [2.42, 2.42, 2.42, 2.58, 2.58, 2.58, 2.64], "Al": [2.78, 2.78, 2.78, 3.02, 3.02, 3.02]}, "guest_Voronoi_volume_A3": 14.0, "largest_move_of_the_host_A": 0.1, "guest_Bader_charge_e": 1.38, "change_in_work_function_eV": -0.09, "segregation_energy_eV": -0.4}, "change_in_work_of_separation_eV_per_guest": {"r²SCAN": -0.04, "PBEsol": -0.05, "RPBE": -0.06}, "at_this_coverage": {"r²SCAN": {"J_m2": -0.01, "percent_of_the_clean_work": -0.3}}, "agreement": "In RPBE it lowers the work of separation of the boundary. In r²SCAN and PBEsol the value is within 0.05 eV of zero. They span 0.02 eV, or 33% of the largest."}, "with_the_guest_left_where_that_cut_finds_it": "the same form", "notes_on_the_results": {"doubts": ["So its faces are metastable, and the value of a guest that disturbs them is unsure by up to about 0.7 eV."]}}, "structure": {"about": "The lowest form at the boundary, relaxed in r²SCAN, in Å, from the guest outwards. The boundary is normal to z.", "cell": [[8.1, 0.0, 0.0], [4.05, 7.015, 0.0], [0.0, 0.0, 27.127]], "atoms": "Ti 0.00 0.00 0.00; Ni -2.05 -1.18 0.45; Ni 2.05 -1.18 0.45; Ni 0.00 2.36 0.45; Ni 2.03 1.17 -0.95; Ni -2.03 1.17 -0.95; Ni 0.00 -2.34 -0.95; Ni 0.00 0.00 -2.62; Al 2.08 1.20 1.64; Al -2.08 1.20 1.64; Al 0.00 -2.40 1.64; Al 0.00 2.33 -1.90; Al 2.02 -1.17 -1.90; Al -2.02 -1.17 -1.90; Al 0.00 0.00 3.35; Ni 0.00 2.32 2.79; Ni 2.01 -1.16 2.79; Ni -2.01 -1.16 2.80; Al 2.03 3.51 -0.17; Al 4.05 0.00 -0.17; Al 2.02 1.16 -3.49; Al -2.02 1.16 -3.49; Al 0.00 -2.33 -3.49; Ni 4.05 2.34 0.42; Ni -4.05 -2.34 -0.97; Ni -2.03 1.17 4.22; Ni 0.00 -2.34 4.22; Ni 2.03 1.17 4.22; Ni 4.05 -0.01 -2.70; Ni 2.02 3.51 -2.70; Ni 0.00 2.34 -4.36; Ni 2.02 -1.17 -4.36; Ni -2.03 -1.17 -4.36; Al -4.05 -2.34 1.64; Al 4.05 2.34 -1.92; Al 0.00 0.00 -5.15; Al -4.05 -0.01 3.40; Al -2.03 -3.51 3.40; Ni 4.05 2.34 2.81; Al 0.00 2.34 5.14; Al 2.03 -1.17 5.14; Al -2.03 -1.17 5.14; Al -4.05 -2.34 -3.50; Ni 0.00 0.00 5.89; Ni -4.05 -2.34 4.18; Ni 4.05 2.34 -4.36; Ni 2.02 1.16 -5.97; Ni -2.03 1.16 -5.97; Ni 0.00 -2.34 -5.97; Al 2.02 3.51 -5.17; Al 4.05 0.00 -5.17; Al 4.05 2.34 5.15; Al 6.07 3.51 -0.17; Al 2.02 1.16 6.74; Al -2.03 1.16 6.74; Al 0.00 -2.34 6.74; Ni 4.05 0.00 5.93; Ni 2.03 3.50 5.93; Al -0.01 2.33 -6.83; Al 2.02 -1.17 -6.83; Al -2.03 -1.17 -6.83; Ni 6.07 3.51 -2.70; Ni -4.05 -2.34 -5.98; Ni -0.01 0.00 -7.65; Al -6.07 -3.51 3.40; Ni -0.01 2.34 7.60; Ni 2.02 -1.17 7.60; Ni -2.03 -1.17 7.60; Al -4.05 -2.34 6.73; Al 4.05 2.34 -6.83; Al 0.00 0.00 8.40; Ni 2.02 3.50 -7.66; Ni 4.04 0.00 -7.66; Al 6.07 3.51 -5.17; Al 2.02 1.16 -8.42; Al -2.03 1.16 -8.42; Al -0.01 -2.34 -8.42; Ni 4.05 2.34 7.60; Ni 6.07 3.50 5.93; Al 2.02 3.51 8.41; Al 4.05 0.00 8.41; Ni 2.02 1.17 9.21; Ni -2.03 1.17 9.21; Ni 0.00 -2.34 9.21; Al -4.06 -2.34 -8.42; Ni -0.01 2.33 -9.36; Ni 2.01 -1.17 -9.36; Ni -2.03 -1.17 -9.36; Al -0.01 -0.01 -10.18; Ni -4.05 -2.34 9.21; Al -0.01 2.33 10.07; Al 2.02 -1.17 10.07; Al -2.03 -1.17 10.07; Ni 6.07 3.50 -7.66; Ni 4.04 2.33 -9.36; Ni -0.01 0.00 10.90; Al 6.07 3.50 8.41; Al 2.01 3.50 -10.18; Al 4.04 -0.01 -10.18; Ni 2.01 1.16 -10.76; Ni -2.04 1.16 -10.76; Ni -0.01 -2.34 -10.76; Al 4.04 2.33 10.07; Ni 2.02 3.50 10.90; Ni 4.04 0.00 10.90; Ni -4.06 -2.34 -10.76; Al 2.02 1.16 11.66; Al -2.03 1.17 11.66; Al -0.01 -2.34 11.66; Al -0.01 2.33 -11.94; Al 2.01 -1.17 -11.94; Al -2.04 -1.17 -11.94; Al 6.06 3.50 -10.18; Al -4.06 -2.34 11.66; Ni -0.01 2.33 12.60; Ni 2.02 -1.17 12.60; Ni -2.03 -1.17 12.60; Al 4.04 2.33 -11.94; Ni 6.07 3.50 10.89; Ni 2.01 1.16 -13.13; Ni -2.04 1.16 -13.13; Ni -0.01 -2.34 -13.13; Al -0.01 -0.01 13.42; Ni 4.04 2.33 12.60; Ni -4.06 -2.34 -13.13; Al 2.01 3.50 13.42; Al 4.04 -0.01 13.42; Al 6.06 3.50 13.42"}, "run_times": ["relaxations with the learned potential PET-MAD, which propose the guest's sites, 3 runs (128 atoms): 47 to 79 s each on 16 vCPUs (AMD EPYC, Intel Xeon).", "r²SCAN relaxation, 12 runs (128 atoms): 86 to 909 s each on 8 vCPUs (AMD EPYC, Intel Xeon).", "r²SCAN single point, with a search for lower electronic states, in the DFT code (128 atoms): 30 s on one H200.", "r²SCAN single point, with a search for lower electronic states, in the DFT code (128 atoms): 33 s on one H100.", "PBEsol stresses of the perfect crystal, for its lattice, in the DFT code (2 atoms): 5 s on 16 vCPUs (AMD EPYC).", "PBEsol single point, with a search for lower electronic states, in the DFT code (128 atoms): 19 s on one H100.", "PBEsol single point, with a search for lower electronic states, in the DFT code, 5 runs (128 atoms): 56 to 1,065 s each on 16 vCPUs (AMD EPYC, Intel Xeon).", "RPBE stresses of the perfect crystal, for its lattice, in the DFT code (2 atoms): 7 s on 16 vCPUs (AMD EPYC).", "RPBE single point, with a search for lower electronic states, in the DFT code (128 atoms): 23 s on one H200.", "RPBE single point, with a search for lower electronic states, in the DFT code, 5 runs (128 atoms): 88 to 353 s each on 16 vCPUs (AMD EPYC, Intel Xeon).", "r²SCAN single point, with a search for lower electronic states, in the DFT code, 7 runs (128 atoms): 340 to 1,332 s each on 16 vCPUs (AMD EPYC, Intel Xeon)."]}